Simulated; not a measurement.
{"formula": "Cs2NaCeBr6", "space_group": "Fm-3m", "property": "refractive index and optical absorption", "method": {"name": "r²SCAN+U by independent particles, moved to HSE06's gap, without excitons, local fields, phonons or spin–orbit coupling", "program": "dft", "known_error": "We have no test on magnets, and in our tests on 54 other crystals with direct gaps over 1.2 eV, it missed the refractive index measured below the gap by 3% on average."}, "notes": ["Spin–orbit coupling, which is left out, splits a partly filled f shell, and may change the gap and this spectrum markedly.", "The onsets share the error of HSE06's gap. We have no test on such magnets, and in our tests on 44 magnetic insulators of 3d metals HSE06 missed the measured gap by 0.7 eV on average.", "The remaining notes are on the crystal's structure and ground state.", "In our tests on UO₂, CeO₂ and CeF₃, the gap in r²SCAN+U was about 1 to 3 eV too narrow (against the measured gaps in Chen and Kaltsoyannis, J. Phys. Chem. C 126, 11426, 2022; Lukens et al., Chemical Science, 2023; and Itoh et al., Journal of Luminescence, 2009).", "r²SCAN+U can choose the wrong magnetic order, or give one to a crystal that really has none."], "caution": "Some of these results are doubtful; see the notes after them.", "structure": {"cell": {"a": 11.548}, "sites": [["Cs", "8c", 0.25, 0.25, 0.25], ["Na", "4a", 0, 0, 0], ["Ce", "4b", 0.5, 0.5, 0.5], ["Br", "24e", 0.2496, 0, 0]], "relaxed_in": "r²SCAN+U (U = 1 eV on Ce)", "starting_structure": "a calculated one from the Alexandria database"}, "values": {"refractive_index_at_long_wavelengths": 1.63, "electronic_permittivity": 2.64, "refractive_index_at_589_nm": 1.64, "abbe_number": 51, "onset_of_direct_absorption_at_1_per_μm_eV": 6.11, "onset_above_band_gap_eV": 1.3, "onset_of_direct_absorption_at_10_per_μm_eV": 7.23, "direct_absorption_at_589_nm_per_μm": 0, "efficiency_of_an_ideal_solar_cell_0.5_μm_thick_by_direct_absorption_percent": 0.0}, "ground_state": {"method": "r²SCAN+U", "program": "dft", "energy_above_hull_meV_per_atom": 2, "magnetic_order": "ferromagnetic", "kind_of_order_is_decided_in_this_method": false}, "notes_on_the_results": {"notes": ["Every transition is moved up by 2.68 eV, which makes the least direct gap 4.80 eV, as in HSE06. That is also its band gap.", "The transition across r²SCAN+U's least direct gap, at L, is forbidden or nearly so: its Kane energy 2|p|²/m is under 0.01 eV. No transition at that point up to 3.0 eV higher has a mean Kane energy of 1 eV.", "Direct absorption that is under 1 per μm, but can still matter in a thick piece, begins at the least direct gap of 4.80 eV.", "Up to 12 eV, the mean ε₂, smoothed by 0.1 eV, has peaks of 0.58 at 7.4 eV, 3.9 at 8.3 eV and 4.7 at 10.6 eV.", "The shift exceeds the gap that it corrects, so the strength of the absorption near the edge is uncertain. Where that absorption is strong, the index is uncertain too, even at long wavelengths. In a magnet one shift for all transitions is crude, and those within an ion's own shell, which colour many such crystals, are missing. r²SCAN+U misplaces the f levels of Ce, so the transitions from or to them are unreliable.", "The remaining notes are on the crystal's structure and ground state.", "The magnetic order is undecided, since the lowest states are too close to rank with confidence. The spins lie 8.2 Å or more apart and hardly couple, so they would be paramagnetic at all but the lowest temperatures."]}, "run_times": {"this_property": ["HSE06 single point with band energies (10 atoms, 16 k-points, bands at 2 k-points, spin-polarised): 43 s on 16 vCPUs (Intel Xeon).", "r²SCAN+U single point with independent-particle optics, 2 runs (10 atoms, 128 k-points, spin-polarised): 37 s (1 k-point for the optics, 34 empty bands) and 14 min (77 empty bands, k·p interpolation between the k-points) on 4 vCPUs (Intel Xeon).", "Together these used 69 vCPU-minutes."]}}